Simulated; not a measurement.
{"formula": "PbTiO3", "space_group": "P2_1/m", "property": "phonon spectrum", "method": {"name": "harmonic phonons by finite displacements in r²SCAN", "program": "The DFT code for the forces and phonopy 4.13 for the interpolation, with our own scripts for the force constants and sums", "known_error": "In our tests of r²SCAN on insulators without moments, the highest optical frequency at Γ, without any longitudinal shift, was typically 1.3% from the measured one (91 crystals) and the entropy at 298 K 1.2% (62), with nine in ten within about 6 and 4%, but one soft polar mode was 30% too low."}, "notes": ["The force constants are from frozen waves at 10 distinct wavevectors, on a superlattice that is at least 13 Å across.", "The LO–TO splitting is from Born charges and ε∞ found by perturbation theory with r²SCAN.", "The optical frequencies at Γ are without the shift of the longitudinal modes.", "The sums over the modes are given whether or not the crystal survives to each temperature, and leave out anharmonicity and thermal expansion.", "An instability between the calculated wavevectors could be missed, as could a weak one to a uniform strain.", "The Debye temperature is that of a Debye spectrum with the same mean frequency, and can lie far from the usual one, which rests on the sound waves.", "Wavevectors q are in the reciprocal axes of the conventional cell.", "The vibrations are calculated without spin–orbit coupling, which can shift them with such heavy atoms.", "The remaining notes are on the crystal's structure and ground state.", "In a wide-gap oxide of Ti, V, Nb, Ta, Mo or W, the gap in r²SCAN is typically 0 to 15% below the measured edge of absorption, by our tests.", "With spin–orbit coupling a gap in r²SCAN is usually too narrow, so it needn't be nearer the real one than the gap without."], "caution": "Some of these results are doubtful; see the notes after them.", "values": {"has_imaginary_modes": false, "highest_frequency_cm-1": 868, "optical_frequencies_at_gamma_cm-1": [45, 47, 69, 76, 81, 110, 154, 187, 203, 204, 236, 255, 273, 309, 314, 328, 337, 399, 417, 435, 530, 532, 620, 638, 647, 754, 804], "highest_longitudinal_frequency_at_gamma_cm-1": 868, "frequencies_at_zone_boundary_cm-1": {"q = (0, 0, 1/2)": [27, 39, 43, 44, 55, 79, 81, 91, 94, 139, 172, 197, 233, 236, 251, 272, 309, 314, 339, 341, 390, 424, 436, 531, 617, 641, 647, 665, 770, 812], "q = (1/2, 0, 1/2)": [38, 40, 45, 68, 72, 79, 109, 119, 141, 145, 193, 205, 223, 255, 260, 270, 306, 314, 320, 332, 359, 406, 437, 532, 545, 642, 647, 717, 783, 846], "q = (1/2, 0, 0)": [39, 45, 53, 53, 73, 87, 108, 112, 127, 173, 192, 220, 224, 230, 260, 261, 304, 304, 315, 355, 376, 398, 437, 531, 539, 647, 649, 693, 819, 858], "q = (1/2, 1/2, 0)": [52, 52, 72, 72, 88, 88, 142, 142, 164, 164, 179, 179, 229, 229, 315, 315, 351, 351, 364, 364, 384, 384, 474, 474, 608, 608, 679, 679, 786, 786], "q = (1/2, 1/2, 1/2)": [52, 52, 69, 69, 92, 92, 132, 132, 166, 166, 190, 190, 243, 243, 290, 290, 338, 338, 367, 367, 399, 399, 477, 477, 604, 604, 681, 681, 786, 786], "q = (0, 1/2, 1/2)": [53, 53, 73, 73, 100, 100, 130, 130, 169, 169, 227, 227, 276, 276, 293, 293, 325, 325, 347, 347, 367, 367, 478, 478, 614, 614, 684, 684, 790, 790], "q = (0, 1/2, 0)": [53, 53, 75, 75, 101, 101, 121, 121, 182, 182, 218, 218, 264, 264, 296, 296, 328, 328, 351, 351, 377, 377, 494, 494, 600, 600, 681, 681, 790, 790]}, "dispersion_cm-1": {"(ζ, 0, 0)": {"ζ = 0": [0, 0, 0, 45, 47, 69, 81, 92, 110, 176, 187, 203, 236, 237, 255, 273, 309, 314, 331, 337, 399, 420, 435, 530, 551, 638, 647, 686, 804, 859], "ζ = 1/4*": [28, 32, 45, 51, 64, 73, 85, 109, 114, 175, 187, 208, 234, 236, 256, 270, 305, 312, 317, 348, 396, 402, 437, 531, 544, 644, 647, 690, 812, 859], "ζ = 1/2": [39, 45, 53, 53, 73, 87, 108, 112, 127, 173, 192, 220, 224, 230, 260, 261, 304, 304, 315, 355, 376, 398, 437, 531, 539, 647, 649, 693, 819, 858]}, "(0, ζ, 0)": {"ζ = 0": [0, 0, 0, 45, 47, 76, 81, 96, 110, 154, 187, 203, 204, 255, 273, 299, 314, 327, 333, 337, 399, 417, 530, 532, 620, 638, 647, 658, 754, 804], "ζ = 1/4*": [44, 49, 51, 72, 76, 101, 110, 144, 164, 170, 192, 216, 227, 245, 289, 293, 300, 332, 340, 348, 390, 407, 492, 519, 580, 626, 668, 688, 772, 803], "ζ = 1/2": [53, 53, 75, 75, 101, 101, 121, 121, 182, 182, 218, 218, 264, 264, 296, 296, 328, 328, 351, 351, 377, 377, 494, 494, 600, 600, 681, 681, 790, 790]}, "(0, 0, ζ)": {"ζ = 0": [0, 0, 0, 45, 47, 69, 79, 81, 110, 164, 187, 203, 208, 236, 255, 273, 309, 314, 331, 337, 399, 425, 435, 530, 608, 638, 647, 679, 781, 804], "ζ = 1/4*": [8, 29, 35, 46, 48, 67, 79, 92, 103, 148, 180, 196, 227, 237, 254, 273, 309, 314, 325, 351, 388, 427, 435, 531, 614, 638, 647, 673, 774, 808], "ζ = 1/2": [27, 39, 43, 44, 55, 79, 81, 91, 94, 139, 172, 197, 233, 236, 251, 272, 309, 314, 339, 341, 390, 424, 436, 531, 617, 641, 647, 665, 770, 812]}}, "density_of_states": {"bin_width_cm-1": 50, "percent_of_modes": [5, 16, 8, 7, 8, 9, 10, 8, 2, 4, 2, 3, 4, 5, 2, 4, 3, 0]}, "mean_frequency_cm-1": 321, "mean_frequency_by_element_cm-1": {"Pb": 78, "Ti": 350, "O": 392}, "debye_temperature_of_the_mean_frequency_K": 616, "widest_gap_cm-1": 15, "branch_groups": [{"branches": 28, "range_cm-1": [0, 739], "kinetic_energy_percent": {"O": 58, "Pb": 21, "Ti": 20}}, {"branches": 2, "range_cm-1": [754, 868], "kinetic_energy_percent": {"O": 85, "Ti": 15}}], "zero_point_energy_meV_per_atom": 59.7, "vibrational_free_energy_meV_per_atom": {"50 K": 59, "100 K": 56, "200 K": 42, "298 K": 21, "600 K": -83, "1000 K": -276}, "vibrational_entropy_J_per_K_mol_atoms": {"50 K": 3.3, "100 K": 8.5, "200 K": 17.6, "298 K": 24.8, "600 K": 40.1, "1000 K": 52.3}, "isochoric_heat_capacity_J_per_K_mol_atoms": {"50 K": 5.2, "100 K": 10.0, "200 K": 16.4, "298 K": 19.7, "600 K": 23.3, "1000 K": 24.3}, "isochoric_specific_heat_at_298_K_J_per_g_K": 0.326, "mean_on_site_force_constant_N_per_m": {"Pb": 113, "Ti": 459, "O": 188}, "rms_displacement_along_one_axis_at_298_K_Å": null, "rms_displacement_along_one_axis_at_0_K_Å": null, "rms_displacement_by_axis_at_298_K_Å": null}, "measured": ["Measured on TiPbO3 (P4mm): Debye temperature 337 K (polycrystal, calorimetric, specific heat).", "Measured on PbTiO3 (macedonite, P4mm): heat capacity 104.4 J/(mol K) (298.15 K).", "Measured on PbTiO3 (macedonite, P4mm): heat capacity 104.4 J/(mol K), or 20.88 J/(K·mol of atoms) (298.15 K).", "Measured on TiPbO3 (P4mm): heat capacity 106 J/(mol K) (single crystal, 298 K, DSC over 298-1273 K).", "Measured on PbTiO3 (tetragonal perovskite, P4mm): highest zone-centre phonon 626.8 cm⁻¹ (ceramic, 300 K, unpolarised Raman).", "Measured on PbTiO3 (tetragonal, P4mm): highest zone-centre phonon 794 cm⁻¹ (single crystal, A1(LO3) mode, Raman).", "Measured on PbTiO3 (distorted CaTiO3 type, P4mm): standard entropy 26.75 cal/(mol K) (298 K)."], "structure": {"cell": {"a": 6.2, "b": 3.839, "c": 6.677, "beta": 106.03}, "sites": [["Pb", "2e", 0.0757, 0.25, 0.2832], ["Ti", "2e", 0.4552, 0.25, 0.8094], ["O", "2e", 0.1678, 0.25, 0.6315], ["O", "2e", 0.5461, 0.25, 0.1196], ["O", "2e", 0.6721, 0.25, 0.687]], "relaxed_in": "r²SCAN", "starting_structure": "a calculated one from the Alexandria database"}, "ground_state": {"method": "r²SCAN", "program": "dft", "energy_above_hull_meV_per_atom": 19, "magnetic_order": "none"}, "notes_on_the_results": {"notes": ["No mode is imaginary at the wavevectors that were calculated. Between them the interpolation dips to 5i cm⁻¹ in a few modes, which is probably its own error. Calculated directly at q = (0, 0, 1/6), where it gave 5i, the lowest mode is 12 cm⁻¹.", "The zone's boundary is listed only where a wave doubles the cell. The softest mode there has 83% of its kinetic energy on Pb and 10% on O, and moves the atoms mostly along a. Pb moves furthest.", "The displacements are unsettled and may be far off, and the sums at 50 to 200 K are less sure than the rest, since they rest on the longest waves, which the interpolation makes too soft.", "The dispersion's lines are in the reciprocal axes of the conventional cell, and run from Γ up to the wave that doubles the primitive cell. A point with * is interpolated, which is least sure for the lowest branches, and can make a real mode imaginary. At ζ = 0 the longitudinal modes have their shift for that direction. Here the interpolation may well make the lowest modes too soft.", "The remaining notes are on the crystal's structure and ground state.", "The crystal lies 19 meV per atom above another structure of this formula, a measured one (COD 2107521) in space group P4mm."]}, "run_times": {"this_property": ["r²SCAN single point, 22 runs (10 atoms): from 17 s to 48 s (both of those: 128 k-points) on 4 vCPUs (AMD EPYC), summing to 8.7 min.", "r²SCAN single point, 102 runs: from 8 s (20 atoms, 64 k-points) to 2.0 min (60 atoms, 35 k-points) on 16 vCPUs, summing to 43 min.", "r²SCAN DFPT permittivity and Born charges with their ground state (10 atoms, 60 k-points, further k-points of its own for the field's response): 9 s on 16 vCPUs (AMD EPYC).", "phonopy, phonon spectrum and thermal properties from given force constants (10 atoms): 3 s on 4 vCPUs (Intel Xeon).", "phonopy, phonon density of states from given force constants (10 atoms): 2 s on 4 vCPUs (Intel Xeon).", "phonopy, phonon dispersion from given force constants (10 atoms): 2 s on 4 vCPUs (Intel Xeon).", "Together these used 12 vCPU-hours."]}}